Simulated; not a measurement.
{"formula": "Mg2InNbN4", "space_group": "Pmn2_1", "property": "band gap", "method": {"name": "HSE06, without phonons or spin–orbit coupling, but for the values that name the coupling", "program": "dft", "known_error": "In our tests on 150 semiconductors to which it gave 1 to 4 eV, HSE06 missed the measured gap by 0.3 eV on average, and was up to about 1 eV too narrow in ionic ones."}, "notes": ["Coordinates of k are in the reciprocal axes of the conventional cell."], "structure": {"cell": {"a": 6.859, "b": 5.931, "c": 5.389}, "sites": [["Mg", "4b", 0.2488, 0.1661, 0], ["In", "2a", 0, 0.3347, 0.4992], ["Nb", "2a", 0, 0.6707, 0.9949], ["N", "2a", 0, 0.3538, 0.0951], ["N", "2a", 0, 0.6785, 0.6355], ["N", "4b", 0.2335, 0.8289, 0.1095]], "relaxed_in": "r²SCAN", "starting_structure": "a calculated one from the Alexandria database"}, "values": {"band_gap_eV": 3.7, "gap_type": "indirect", "valence_top_at": "zone-boundary point k = (0, 0.5, 0)", "conduction_bottom_at": "Γ", "least_direct_gap_eV": 3.82, "least_direct_gap_at": "Γ", "band_gap_with_spin_orbit_eV": 3.7}, "ground_state": {"method": "r²SCAN", "program": "dft", "energy_above_hull_meV_per_atom": 34, "band_gap_eV": 3.0, "magnetic_order": "none"}, "notes_on_the_results": {"notes": ["Spin–orbit coupling doesn't change the gap in r²SCAN on this structure, and so is taken not to change HSE06's."]}, "run_times": {"this_property": ["HSE06 single point with band energies (16 atoms, 36 k-points, bands at 9 k-points): 27 s on 16 vCPUs (AMD EPYC).", "r²SCAN+SOC single point with band energies (16 atoms, 48 k-points, with a search for the band edges over many further k-points): 47 s on 16 vCPUs (AMD EPYC).", "Together these used 20 vCPU-minutes.", "Of these, the runs added for a study of the band edges with spin–orbit coupling (methods run: r²SCAN+SOC) used 13 vCPU-minutes.", "A calculation may also rest on runs that weren't added for it."]}}